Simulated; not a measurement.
{"material": "amorphous SiO₂/largely crystalline HfO₂ with an oxide layer of 50% La and 50% Zr", "family": "dipole layers between amorphous silica and largely crystalline hafnia", "design": {"dopant": "Zr", "codopant": "La", "share": 50}, "added_cations_1e14_per_cm2": {"La": 3.63, "Zr": 3.63}, "method": "Learned potentials made this structure. NEP89 quenched the two films, and PET-MAD relaxed them, and then, with every mass set to 25 u, melted the middle of the stack at 5000 K, held it at 3200 K for 4.5 ps, cooled it to 1400 K in 9 ps and then to 100 K, and relaxed it. r²SCAN at 500 eV (PAW, Γ point, dipole correction) then relaxed it for up to 12 steps, towards 0.12 eV/Å. Atoms tagged 0 stayed where the potentials put them, and those tagged 2 moved as one body. The undoped stacks' and crystalline oxides' values were calculated beforehand in the DFT code, with the same PAW files. A threshold shift is the vacuum step of a blank, which is the same stack with a layer of HfO₂, less this stack's.", "check_against_measurements": "This method missed its check: for six elements, differences between mean shifts were 0.32 V off, where 0.25 was allowed and predicting no change gives 0.44. That supports a large change's direction, and not its size. The other quantities are unchecked. No measured shift was compared for Zr.", "limits": "There is no silicon channel, gate metal or fixed charge, and the layer was put at the interface by hand. The potentials have no explicit long-range electrostatics. PET-MAD's energies favour large dipoles more than r²SCAN's do, so it probably exaggerates differences between layers. The slab's free faces can set its gap. The melt's height is fixed by an assumed volume for each oxide, which the added thickness mostly repeats.", "note": "This is one small glass. Its step scatters from glass to glass by 0.6 to 1.2 V, depending on the layer, so only the mean of many is a prediction. A state's shares are as the DFT code divides it among the atoms, and another division would give other shares.", "zero_of_the_shifts": "The blank only adds HfO₂ to HfO₂, which should shift nothing, yet its vacuum step lies 0.26 ± 0.05 V from that of the stack with no layer, for an unknown cause. So the zero of these shifts is unsure by about that much, and those from the blank were mostly more negative than the measured ones.", "threshold_shift_of_all_cells_V": {"mean": -0.437, "standard_error": 0.067, "cells": 128, "mean_from_the_stack_with_no_layer": -0.173}, "r2SCAN": {"vacuum_step_hafnia_less_silica_eV": -0.46, "slab_gap_eV": 4.21, "highest_filled_state_shares": {"Si": 0.0, "O": 0.95, "Hf": 0.05, "Zr": 0.0, "La": 0.0}, "lowest_empty_state_shares": {"Si": 0.01, "O": 0.3, "Hf": 0.15, "Zr": 0.21, "La": 0.33}, "threshold_shift_V": -0.781, "largest_force_left_eV_per_angstrom": 0.047, "dopants": {"La": {"effective_coordination_number": 5.74, "oxygen_bond_angstrom": 2.458, "share_of_its_oxygens_on_Si": 0.56, "share_of_its_oxygens_on_Hf": 0.56}, "Zr": {"effective_coordination_number": 5.16, "oxygen_bond_angstrom": 2.073, "share_of_its_oxygens_on_Si": 0.5, "share_of_its_oxygens_on_Hf": 0.5}}, "Si_O_Si_bridges": 39, "oxygens_on_one_Si": 18, "O_O_bonds": 0}, "structure_from_the_learned_potentials": {"cell_angstrom": [10.5, 10.5, 29.0], "elements": "Si Si O O O O Si Si O Si Si Si O O Si O O O O O Si Si Si O Si Si O O Si Si O Si O O O O O Si Si O O O O O O O O O O O Si O Si O O O Si O O O Si O O O O O O O O Si Si O O O O O Hf Hf Hf O O O Hf O O O O O Hf O Hf O Hf O O O O Hf O O Hf O Hf Hf Hf O O Hf Hf O Hf O O O O O Hf O O O O O Hf Hf Hf O Hf O Hf O O O O O O Hf O O O O O Hf O Hf O Zr O O O O Zr La O La O O O O La Zr La Zr O O O O", "tags": "1110111010001000001010101001111100010000111001100100101001011110011001011121111112121222212121211222122211121122221211122121211222111122222211211111111111111111111111", "positions_angstrom": [[1.805, 10.292, 12.126], [8.13, 1.053, 8.991], [1.828, 5.727, 9.344], [2.651, 1.291, 7.006], [0.17, 10.215, 12.15], [8.288, 0.934, 12.537], [4.27, 6.638, 11.237], [8.625, 1.405, 5.896], [8.251, 7.301, 12.415], [2.862, 2.906, 6.936], [1.826, 6.92, 8.289], [10.411, 3.842, 5.847], [5.861, 6.691, 11.383], [6.499, 3.457, 7.17], [7.624, 4.631, 7.214], [4.256, 3.054, 6.015], [7.015, 5.874, 6.39], [8.949, 10.359, 5.474], [6.471, 9.078, 12.426], [7.37, 8.236, 5.348], [9.62, 0.818, 11.591], [3.783, 0.12, 7.043], [2.768, 4.473, 9.688], [3.461, 9.398, 6.012], [7.002, 7.827, 11.494], [7.291, 8.768, 8.554], [8.755, 1.414, 7.54], [0.28, 4.654, 12.443], [6.021, 7.313, 15.986], [8.215, 3.937, 10.007], [6.664, 6.811, 14.595], [8.152, 1.191, 14.162], [2.096, 7.242, 5.143], [6.136, 8.044, 7.664], [7.091, 1.838, 5.41], [3.717, 4.061, 16.397], [9.135, 4.276, 6.759], [0.604, 6.722, 5.63], [6.324, 7.329, 6.201], [3.176, 3.6, 8.395], [6.711, 6.976, 17.4], [10.442, 2.186, 11.728], [7.605, 2.438, 9.649], [7.843, 4.937, 8.777], [9.776, 2.42, 5.264], [7.509, 8.119, 9.996], [1.619, 8.352, 9.006], [1.421, 3.504, 6.43], [3.222, 7.095, 7.466], [9.876, 3.92, 9.889], [3.409, 7.758, 5.988], [8.639, 8.682, 7.595], [0.286, 3.653, 11.179], [4.869, 7.239, 5.479], [3.803, 7.944, 10.358], [10.0, 7.893, 5.365], [8.78, 8.806, 5.947], [2.383, 10.259, 10.595], [7.026, 10.352, 8.802], [2.562, 1.031, 12.795], [3.13, 2.733, 15.658], [7.844, 4.322, 11.502], [1.909, 3.598, 10.768], [5.224, 0.85, 6.819], [3.758, 9.966, 8.504], [3.597, 6.546, 12.719], [3.978, 5.155, 10.544], [0.204, 5.249, 5.01], [0.657, 6.54, 7.248], [2.923, 9.121, 9.609], [5.748, 2.313, 6.298], [9.223, 0.475, 10.064], [1.053, 6.091, 20.333], [6.48, 2.696, 20.229], [7.982, 2.473, 23.985], [3.08, 9.414, 17.472], [5.028, 4.408, 19.841], [0.447, 4.264, 19.705], [1.205, 9.861, 16.987], [2.353, 8.914, 12.767], [0.871, 3.34, 17.913], [2.732, 5.978, 23.978], [6.312, 7.63, 19.36], [10.424, 2.476, 23.928], [1.299, 2.429, 20.368], [7.984, 5.972, 23.98], [2.726, 9.477, 23.982], [10.378, 7.729, 21.971], [9.129, 7.725, 23.558], [10.485, 8.401, 17.717], [6.542, 9.473, 22.457], [8.35, 0.446, 19.094], [9.13, 0.722, 23.56], [8.311, 7.952, 19.314], [7.655, 4.22, 22.168], [6.38, 8.944, 15.725], [6.37, 9.424, 20.442], [3.876, 0.724, 23.558], [5.128, 0.723, 21.973], [7.657, 0.721, 22.172], [10.294, 2.918, 16.192], [5.128, 7.722, 21.971], [3.876, 7.726, 23.555], [3.878, 4.225, 23.559], [6.584, 2.988, 16.336], [1.609, 3.038, 15.16], [6.681, 4.23, 14.939], [1.292, 5.978, 22.452], [10.141, 0.867, 19.915], [3.19, 4.061, 19.097], [6.542, 5.972, 22.456], [7.656, 7.724, 22.17], [5.128, 4.224, 21.975], [10.379, 0.724, 21.972], [8.372, 3.192, 17.262], [10.425, 5.977, 23.925], [10.217, 7.617, 19.741], [1.566, 6.244, 17.575], [6.028, 4.035, 18.086], [2.406, 7.729, 22.163], [2.407, 0.728, 22.166], [1.203, 0.604, 18.656], [6.541, 2.47, 22.458], [2.575, 2.071, 18.733], [1.29, 9.478, 22.452], [3.159, 1.488, 16.722], [6.128, 0.676, 19.489], [10.42, 9.478, 23.927], [1.293, 2.477, 22.454], [2.731, 2.477, 23.983], [4.534, 6.316, 19.049], [1.932, 6.182, 14.771], [6.684, 5.661, 20.222], [10.428, 0.838, 16.448], [5.167, 9.473, 23.925], [9.129, 4.222, 23.555], [5.173, 2.473, 23.931], [5.175, 5.977, 23.931], [7.977, 9.474, 23.99], [2.407, 4.226, 22.168], [9.34, 2.859, 19.876], [7.928, 4.022, 19.113], [10.379, 4.223, 21.969], [0.367, 6.717, 15.983], [6.109, 1.157, 17.373], [2.99, 7.949, 14.33], [1.384, 8.568, 15.406], [9.182, 7.619, 15.261], [4.062, 2.568, 14.363], [9.017, 2.484, 14.595], [4.685, 10.197, 16.729], [8.282, 9.529, 17.232], [8.54, 10.255, 14.81], [4.775, 0.674, 13.167], [6.605, 1.466, 14.628], [5.798, 9.32, 18.196], [0.341, 9.422, 20.291], [4.086, 9.73, 14.793], [2.425, 4.455, 13.292], [7.816, 8.465, 14.065], [8.338, 5.006, 13.636], [3.408, 5.741, 17.459], [4.388, 7.052, 16.028], [10.049, 4.921, 15.613], [9.374, 5.398, 19.091], [4.208, 1.209, 19.318]]}, "structure_after_r2SCAN": {"cell_angstrom": [10.5, 10.5, 29.0], "elements": "Si Si O O O O Si Si O Si Si Si O O Si O O O O O Si Si Si O Si Si O O Si Si O Si O O O O O Si Si O O O O O O O O O O O Si O Si O O O Si O O O Si O O O O O O O O Si Si O O O O O Hf Hf Hf O O O Hf O O O O O Hf O Hf O Hf O O O O Hf O O Hf O Hf Hf Hf O O Hf Hf O Hf O O O O O Hf O O O O O Hf Hf Hf O Hf O Hf O O O O O O Hf O O O O O Hf O Hf O Zr O O O O Zr La O La O O O O La Zr La Zr O O O O", "tags": "1110111010001000001010101001111100010000111001100100101001011110011001011121111112121222212121211222122211121122221211122121211222111122222211211111111111111111111111", "positions_angstrom": [[1.861, 10.084, 12.204], [8.144, 1.039, 8.996], [1.831, 5.722, 9.339], [2.651, 1.291, 7.006], [0.221, 10.053, 12.092], [8.438, 0.912, 12.557], [4.404, 6.578, 11.165], [8.625, 1.405, 5.896], [8.402, 7.116, 12.331], [2.862, 2.906, 6.936], [1.826, 6.92, 8.289], [10.411, 3.842, 5.847], [5.998, 6.619, 11.236], [6.499, 3.457, 7.17], [7.624, 4.631, 7.214], [4.256, 3.054, 6.015], [7.015, 5.874, 6.39], [8.949, 10.359, 5.474], [6.678, 8.945, 12.425], [7.37, 8.236, 5.348], [9.726, 0.716, 11.566], [3.783, 0.12, 7.043], [2.782, 4.479, 9.673], [3.461, 9.398, 6.012], [7.161, 7.716, 11.452], [7.291, 8.768, 8.554], [8.755, 1.414, 7.54], [0.3, 4.5, 12.451], [6.278, 7.071, 15.971], [8.219, 3.908, 10.004], [6.883, 6.591, 14.544], [8.227, 0.95, 14.183], [2.096, 7.242, 5.143], [6.136, 8.044, 7.664], [7.091, 1.838, 5.41], [3.971, 4.013, 16.257], [9.135, 4.276, 6.759], [0.604, 6.722, 5.63], [6.324, 7.329, 6.201], [3.176, 3.6, 8.395], [7.044, 6.745, 17.346], [10.612, 2.044, 11.661], [7.585, 2.415, 9.634], [7.843, 4.937, 8.777], [9.776, 2.42, 5.264], [7.625, 8.111, 9.963], [1.652, 8.345, 9.03], [1.421, 3.504, 6.43], [3.222, 7.095, 7.466], [9.879, 3.829, 9.894], [3.409, 7.758, 5.988], [8.639, 8.682, 7.595], [0.329, 3.552, 11.159], [4.869, 7.239, 5.479], [3.9, 7.887, 10.307], [10.0, 7.893, 5.365], [8.78, 8.806, 5.947], [2.53, 10.175, 10.698], [7.026, 10.352, 8.802], [2.586, 0.776, 12.975], [3.501, 2.66, 15.502], [7.844, 4.244, 11.504], [1.95, 3.572, 10.735], [5.224, 0.85, 6.819], [3.758, 9.966, 8.504], [3.813, 6.446, 12.667], [4.041, 5.12, 10.465], [0.204, 5.249, 5.01], [0.657, 6.54, 7.248], [2.985, 9.078, 9.627], [5.748, 2.313, 6.298], [9.245, 0.447, 10.045], [1.604, 5.845, 20.272], [7.026, 2.401, 20.218], [8.551, 2.205, 23.914], [3.501, 9.367, 17.324], [5.467, 4.133, 19.76], [0.965, 4.02, 19.675], [1.573, 9.651, 16.918], [2.352, 8.658, 12.763], [1.292, 3.09, 17.843], [3.301, 5.71, 23.908], [6.715, 7.383, 19.329], [10.992, 2.208, 23.857], [1.848, 2.182, 20.292], [8.553, 5.704, 23.909], [3.294, 9.209, 23.911], [10.946, 7.461, 21.9], [9.697, 7.457, 23.486], [10.846, 8.205, 17.669], [7.11, 9.205, 22.386], [8.828, 0.182, 19.048], [9.698, 0.454, 23.489], [8.737, 7.657, 19.228], [8.223, 3.952, 22.097], [6.664, 8.696, 15.696], [6.88, 9.167, 20.378], [4.444, 0.456, 23.487], [5.696, 0.455, 21.902], [8.226, 0.453, 22.101], [10.669, 2.694, 16.2], [5.697, 7.454, 21.9], [4.444, 7.458, 23.484], [4.447, 3.957, 23.488], [7.194, 2.71, 16.37], [1.921, 2.84, 15.111], [6.91, 4.043, 15.086], [1.861, 5.71, 22.381], [10.622, 0.606, 19.863], [3.597, 3.857, 18.989], [7.111, 5.704, 22.386], [8.224, 7.456, 22.099], [5.696, 3.956, 21.904], [10.948, 0.456, 21.901], [8.916, 3.049, 17.377], [10.993, 5.709, 23.854], [10.672, 7.334, 19.676], [1.824, 6.013, 17.548], [6.512, 3.716, 18.098], [2.974, 7.461, 22.092], [2.976, 0.46, 22.095], [1.644, 0.41, 18.554], [7.11, 2.202, 22.387], [3.047, 1.855, 18.593], [1.858, 9.21, 22.381], [3.755, 1.429, 16.551], [6.598, 0.425, 19.451], [10.988, 9.21, 23.856], [1.861, 2.209, 22.383], [3.299, 2.209, 23.912], [4.957, 6.046, 19.036], [2.183, 6.009, 14.706], [7.138, 5.395, 20.173], [10.834, 0.614, 16.34], [5.735, 9.205, 23.854], [9.698, 3.954, 23.484], [5.741, 2.205, 23.86], [5.743, 5.709, 23.86], [8.546, 9.206, 23.919], [2.975, 3.958, 22.097], [9.863, 2.593, 19.897], [8.416, 3.773, 19.219], [10.947, 3.955, 21.898], [0.649, 6.485, 15.934], [6.653, 0.89, 17.333], [3.251, 7.787, 14.274], [1.677, 8.339, 15.39], [9.448, 7.384, 15.189], [4.241, 2.605, 14.069], [8.965, 2.216, 14.896], [5.157, 10.04, 16.585], [8.644, 9.221, 17.221], [8.741, 10.034, 14.749], [4.867, 0.562, 13.034], [6.661, 1.15, 14.609], [6.149, 9.112, 18.168], [0.833, 9.15, 20.198], [4.391, 9.51, 14.655], [2.55, 4.332, 13.232], [8.049, 8.236, 14.03], [8.479, 4.826, 13.666], [3.701, 5.543, 17.48], [4.652, 6.868, 16.045], [10.353, 4.681, 15.537], [9.856, 5.171, 19.191], [4.715, 1.149, 19.258]]}, "run_times": ["melt and quench of 2 cells with the learned potential PET-MAD, 64 runs (166 atoms): 2,901 to 5,282 s each on 4 vCPUs (AMD EPYC, Intel Xeon).", "r²SCAN relaxation, 128 runs (166 atoms): 140 to 1,942 s each on 16 vCPUs (AMD EPYC, Intel Xeon).", "HSE06 single point, 4 runs (166 atoms): 425 to 568 s each on 16 vCPUs (AMD EPYC)."]}